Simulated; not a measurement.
{"formula": "SiO2", "space_group": "C222_1", "property": "point defect", "of": {"defect": "interstitial Cu"}, "method": {"name": "r²SCAN supercell at one k-point, searched from several starting structures in PBEsol, corrected for its size, and set against HSE06's band edges", "program": "VASP 6.6.1, with our DFT code for the band edges and the permittivity, and pydefect 0.10.1 for the correction"}, "notes": ["Charges from +3 to −1 were calculated, in a supercell of 48 atoms whose images lie 9.6 Å apart. There, at one mean-value k-point, away from Γ, VASP relaxed 15 defect structures with PBEsol, and then, with r²SCAN, the best at each charge that the defect held. A relaxation stops, often at its first step in the second functional, once it is predicted to gain under 4 meV more in the first or 8 meV in the second, and that gain is counted. One that runs out of steps may have up to 50 meV left. The size correction (after Kumagai and Oba) uses a static permittivity of 3.8 to 3.9 by axis.", "The remaining notes are on the crystal's structure and ground state.", "The gap in r²SCAN is typically 20 to 30% too narrow, by our tests."], "caution": "Some of these results are doubtful; see the notes after them.", "structure": {"cell": {"a": 4.933, "b": 8.82, "c": 8.209}, "sites": [["Si", "8c", 0.0906, 0.1639, 0.4372], ["O", "4a", 0.809, 0, 0], ["O", "4b", 0, 0.1542, 0.25], ["O", "8c", 0.161, 0.2181, 0.9515]], "relaxed_in": "r²SCAN", "starting_structure": "a calculated one from the Materials Project"}, "values": {"host_band_gap_eV": 7.49, "stable_charges": [2, 1, 0, -1], "transition_levels": [{"charges": "+2/+1", "above_valence_band_eV": 1.07, "below_conduction_band_eV": 6.42}, {"charges": "+1/0", "above_valence_band_eV": 5.38, "below_conduction_band_eV": 2.11}, {"charges": "0/-1", "above_valence_band_eV": 6.03, "below_conduction_band_eV": 1.46}], "formation_energy_with_fermi_level_at_valence_band_top_eV": {"+2": -2.65, "+1": -1.58, "0": 3.8, "-1": 9.83}, "formation_energy_with_fermi_level_in_mid_gap_eV": 2.16, "growth_for_these_energies": {"favours_the_defect": "most", "chemical_potentials_from_elements_at_0_K_eV": {"Cu": 0.0}, "in_equilibrium_with": ["elemental Cu"]}, "unpaired_electrons": {"+2": 1, "+1": 0, "0": 1, "-1": 0}, "capture_of_a_carrier": {"charge_before": 0, "captures": "hole", "zero_phonon_line_eV": 5.38, "relaxation_energy_eV": 1.62, "mean_phonon_energy_meV": null, "huang_rhys_factor": null, "classical_barrier_to_nonradiative_capture_eV": null, "emission_peak_if_radiative_eV": 3.76, "emission_width_at_300_K_eV": 0.76}}, "ground_state": {"method": "r²SCAN", "program": "our DFT code", "energy_above_hull_meV_per_atom": 9, "magnetic_order": "none"}, "notes_on_the_results": {"notes": ["Aligned by the mean electrostatic potential, HSE06's valence-band top lies 0.88 eV below r²SCAN's, and its conduction-band bottom 0.27 eV above r²SCAN's, whose gap is 6.34 eV with the supercell's settings. Unless it is said below, a deep level stays put while those edges move, so its depth changes by that edge's shift.", "At a charge of +1, it has 2 O at 1.95 Å. At a charge of 0, with one unpaired electron and 66% of the atoms' spin on one Cu, it has 1 O at 2.19 Å. At a charge of +2, with one unpaired electron and 69% of the atoms' spin on one Cu, it has 4 O at 1.95 to 2.00 Å, and one O atom has moved 0.7 Å towards it. At a charge of −1, it has 1 Si at 2.38 Å and 3 O at 2.78 to 2.88 Å.", "At a charge of 0 the defect can capture a hole from the valence-band top, which frees 5.38 eV. The atoms then rearrange, by 42.0 amu^½ Å in mass-weighted distance, and give 1.62 eV to phonons, so the emission peaks at 3.76 eV. Of that relaxation, 0.41 eV is the correction for the cell's size, mostly for the ions' polarisation beyond it. The motion and its forces are only those within the cell. An atom moves by 1.5 Å or more, so that distance is too long if a like site lies nearer. By the forces that set off that motion, the phonons' mean energy is 44 meV, and so the Huang–Rhys factor is 37. That makes the band 0.63 eV wide at half its height in the cold, and 0.76 eV at 300 K. The two states' parabolas cross 2.2 eV up, which is the classical barrier to capture without light. Any error in HSE06's gap passes into these energies. One pair of parabolas doesn't describe so long a move, so the phonons' energy, the Huang–Rhys factor and the barrier can't be trusted. The hole is taken from its band's edge, though by this method it first traps itself in this crystal, by 0.66 eV, which would lower the zero-phonon line by as much. In our tests in GaN, this method's emission peaks were 0.15 to 0.9 eV too low.", "At a charge of +3, +2, +1 and 0 at least one starting structure didn't settle, or rearranged the whole cell, and is left out. Where Cu has a partly filled d or f shell, its levels are less sure, since r²SCAN misplaces such a shell.", "These numbers aren't settled, and are only for information. With the Fermi level at the valence-band top, the formation energy came out at −1.37 eV at a charge of +3.", "With the Fermi level less than 1.58 eV above the valence-band top its energy is below zero, so it would form until it had pushed the Fermi level back.", "The size correction reaches 2.5 eV, so the energy at a charge of +2 is less sure. Each charge's spin was chosen at a k-point that splits degenerate levels, and in PBEsol unless another came close there, so a higher one may be the true one. Only its likeliest places were calculated, so a lower one may have been missed. Only the nearest neighbours are listed, so longer bonds may be left out. HSE06 often makes so wide a gap too narrow, by a few tenths of an eV or, in the widest, by over 2 eV, so levels may lie further from one edge or both than is given, and one just inside the true gap may be missed. The edges' error also passes into the formation energies of charged states, and of those with a shallow or localised carrier.", "The remaining notes are on the crystal's structure and ground state.", "The crystal's relaxation began in space group P2_1 with 12 atoms in the primitive cell, and ended within 0.03 Å of the higher symmetry of space group C222_1.", "The crystal lies 9 meV per atom above another structure of this formula, a measured one (COD 9005017) in space group P3_221."], "on_the_method": {"known_error": "This sort of defect wasn't checked systematically, but donors' levels deeper than 0.1 eV were 0.4 eV from measured ones on average, and anion vacancies' 0.6 eV; formation energies were 0.5 eV off for Schottky and Frenkel pairs, nearly all in halides, and a like calculation of neutral oxygen vacancies was 0.8 eV off."}}, "run_times": {"this_property": ["Our DFT code, r²SCAN single point, 2 runs (12 atoms): 14 s (48 k-points) and 34 s (256 k-points) on 4 vCPUs (AMD EPYC).", "Our DFT code, HSE06 single point with band energies (12 atoms, 32 k-points, bands at 1 k-point): 30 s on 16 vCPUs (AMD EPYC).", "Our DFT code, r²SCAN single point with band energies (12 atoms, 108 k-points, bands at 4 k-points): 21 s on 4 vCPUs (AMD EPYC).", "Our DFT code, r²SCAN DFPT Γ-point phonons, permittivity and Born charges with their ground state (12 atoms, 48 k-points, further k-points of its own for the field's response): 19 s on 16 vCPUs (AMD EPYC).", "pydefect, finite-size charge corrections, 19 runs: 2 s each on 4 vCPUs (AMD EPYC), summing to 38 s.", "Its runs, timed or not, include those on the perfect crystal, and any on an element, but not those behind its hull of competing phases."]}}